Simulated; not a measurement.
{"formula": "SrRuO3", "space_group": "I4/mcm", "property": "surface energy and work function", "of": {"face": "(1 0 1)", "termination": "half a plane of SrO, with O at 0.20 Å beneath it as cut"}, "method": {"name": "r²SCAN on a slab", "program": "dft", "known_error": "In our r²SCAN tests on four faces of Fe and Ni, work functions were 0.25 to 1.0 eV too low, and Fe's mean surface energy matched measurement; other magnets' are untested."}, "notes": ["The slab was started in the crystal's magnetic order, and no other was tried at the face.", "The surface stress is rough: in our test on one face of a metal, it went from 0.8 to 1.9 N/m with the mesh and the thickness.", "The moments are sizes, for each element's outermost atoms, however deep those lie. Each is within a sphere whose radius is about 0.4 of its atom's shortest bond, so a change in that bond at the face changes the value by that alone.", "The cut leaves half of one plane on each side, and a face that ends in a whole plane can have very different values.", "The cut breaks 29.9 Sr–O (2.56 to 3.04 Å) and 11.2 Ru–O (1.98 to 1.99 Å) bonds per nm², for the two new faces together.", "The slab is bare and stoichiometric. A learned potential (PET-OMat) chose its cut and starting positions, from which r²SCAN relaxed it, with its middle held. A reconstruction may have been missed, and no other thickness was tried.", "The remaining notes are on the crystal's structure and ground state.", "A real form can lie above another if it is made at high pressure or temperature. DFT can also misrank two forms, as r²SCAN puts rutile above anatase, and hcp Co above bcc.", "Without a U, r²SCAN can turn an insulating oxide or halide with moments into a metal.", "r²SCAN can give a metal moments that are too large, or that the real one lacks, and can choose the wrong order."], "caution": "Some of these results are doubtful; see the notes after them.", "structure": {"cell": {"a": 5.519, "c": 7.965}, "sites": [["Sr", "4b", 0, 0.5, 0.25], ["Ru", "4c", 0, 0, 0], ["O", "4a", 0, 0, 0.25], ["O", "8h", 0.2059, 0.7059, 0]], "relaxed_in": "r²SCAN", "starting_structure": "a calculated one from the Materials Project", "slab": {"atoms": 60, "thickness_A": 13.6, "surface_cell": {"a": 5.52, "b": 9.69, "gamma": 90.0}}}, "values": {"surface_energy_J_per_m2": 1.57, "work_function_eV": 3.91, "tensile_surface_stress_averaged_over_directions_N_per_m": 0.2, "outer_atoms_move_out_from_slab_middle_A": {"Sr": -0.06, "O": -0.18}, "moment_within_spheres_of_topmost_atoms_μB": {"Ru": {"least": 0.84, "greatest": 1.17}}, "their_moment_within_spheres_in_the_crystal_μB": {"Ru": 1.12}}, "measured": ["Measured on SrRuO3 (perovskite, Pnma): work function 5.2 eV.", "Measured on SrRuO3 (Pnma): work function 5.3 eV."], "ground_state": {"method": "r²SCAN", "program": "dft", "energy_above_hull_meV_per_atom": 6, "magnetic_order": "ferromagnetic"}, "notes_on_the_results": {"notes": ["Relaxing moves O atoms by up to 1.7 Å, so the values are of a face that has rearranged, and may no longer end as it was cut.", "Another cut of this face gives 1.64 J/m², as the mean of its two sides.", "Another cut of this face gives 1.48 J/m².", "The remaining notes are on the crystal's structure and ground state.", "The crystal lies 6 meV per atom above another structure of this formula, one from the Materials Project in space group Pnma.", "The Ru ions lie on a symmetry axis and, by a rough count from the net moment, may have their d level partly filled, and no run started from a Jahn–Teller distortion that alternates from ion to ion. So r²SCAN could have missed a gap that needs such a distortion, or an order of the orbitals or charges.", "The ground state leaves out spin–orbit coupling, which is strong on Ru, and can change or remove the moments, and with them the order and any gap."]}, "run_times": {"this_property": ["The learned potential PET-OMat, first guess at the structure, which DFT may not use (10 atoms): 9 s on 4 vCPUs (AMD EPYC).", "The learned potential PET-OMat, screening and relaxations of candidate slabs, 3 runs (at most 96 atoms): from 69 s (1 face) to 3.3 min (12 faces) on 16 vCPUs (AMD EPYC), summing to 6.0 min.", "r²SCAN relaxation in a fixed cell, 5 runs (spin-polarised, cell with vacuum): from 41 s (30 atoms, 49 k-points, 6 steps) to 3.2 min (60 atoms, 28 k-points, 8 steps) on 16 vCPUs, summing to 10 min.", "r²SCAN single point, 10 runs (spin-polarised): from 31 s (10 atoms, 1,700 k-points) to 4.8 min (60 atoms, 60 k-points, cell with vacuum) on 16 vCPUs (AMD EPYC), summing to 19 min.", "Together these used 9.4 vCPU-hours.", "These runs were for 5 cuts of its faces together."]}}